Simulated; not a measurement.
{"fragment": "cyclo[C(CCH)CCHCHCHCH]", "formula": "C8H5", "covered_by": "O*, 12 in the cell, or 10.7 a nm²", "face": "Mo(110)", "about": "Part of a network of reactions for the thermal atomic layer deposition of Mo on itself. The slab was cut from the crystal at rev-vdW-DF2's lattice (a = 3.149 Å), and is 6.7 Å thick, with its lowest 50% of atoms held. In rev-vdW-DF2's tests of this slab with Cl, CO and an adatom, a finer k-mesh than the energies' moved an energy of adsorption by up to 0.03 eV (1.5%), a wider cell (where the site was the same) by 0.02 eV (0.8%), and more held layers by 0.02 eV (0.9%), where the percentages are of those energies' mean size. ", "method": "Plane-wave PAW DFT in our DFT code. rev-vdW-DF2 made the structures and vibrations, from starts that learned potentials proposed, and r²SCAN+rVV10, optB88-vdW and RPBE are single points on those structures. optB88-vdW is close kin to rev-vdW-DF2, so their agreement shows little. RPBE has no dispersion, so it binds large fragments too weakly, to the slab and to each other. A star marks what is adsorbed. Energies are electronic, with no zero-point energy unless they say so. PET-MAD ran with D3 dispersion. The slab is Mo64, with its lowest 32 atoms held, in a cell of 1.12 nm² by 25 Å, with a dipole correction. Its k-mesh is 2×2 shifted for structures and 3×3 for energies, which are extrapolated from a Gaussian smearing of 0.2 eV. Each energy had a search for lower electronic states. rev-vdW-DF2's also tested for a magnet, and the other methods have spin only where it found one. In a bond or a structure the slab's atoms are marked (s) and the layer's (l), and z is from the slab's highest atom under the layer alone. Atoms count as bonded within 1.22 times the sum of their covalent radii plus 0.1 Å, and hollows of different stacking aren't told apart. Wavenumbers are with the slab held still, so by the reduced mass the stretch of a bond to one of its atoms is too low, by up to about half where that atom is much the lighter. The layer is held still too, so the stretch of a heavy atom's bond to one of its light atoms can be several times too low. The layer's copies are spectators, and whatever the equation names is added to them. Every structure has that same count, which stay whole on the slab but are arranged anew, and its energy is taken against the layer alone, as its own search arranged it, which needn't be the lowest way. What is added can squeeze the spectators into the rest of a small cell, which can cost more than on a wide face at this coverage. Only a metal atom that is added, bare or in a complex, may bond to spectators, and not if one of its ligands is their like. Any other bond to one counts as another species, and so as another step. Whether such a layer would form, or last at a process's temperature, isn't tested here.", "the_layer_alone_in_rev-vdW-DF2": {"copies_by_their_bonds": {"O to 3 Mo": 11, "O to 4 Mo": 1}}, "known_errors": ["Against 9 binding energies of H, O and small molecules on Ru, Rh and Ir, derived from measurements, the mean absolute error was 0.33 eV (29% of the mean size) in rev-vdW-DF2, 0.49 (43%) in r²SCAN+rVV10, 0.33 (29%) in optB88-vdW and 0.29 (25%) in RPBE. In rev-vdW-DF2, all of them were too strong. RPBE's error is mostly that of NH₃ and two alkanes, which it binds too weakly or not at all. In rev-vdW-DF2, 7 differences between them of over 0.2 eV (0.61 on average) were 25% off, and 100% had the right sign. So rev-vdW-DF2 missed our pass mark (0.2 eV and 25%, with differences under 50% off and 85% right in sign). Trends between faces are barely tested. No measured case had a halogen, a precursor or a large ligand, or was on Mo or a compound.", "That check is of clean faces. Among spectators only two values were checked, water's binding among O on Ru and CO's barrier to burning among O on Rh (with 0.44 of a layer, against the measured 0.5), and the mean absolute error was 0.18 eV (20% of the mean size) in rev-vdW-DF2, 0.33 (37%) in r²SCAN+rVV10, 0.18 (21%) in optB88-vdW and 0.27 (30%) in RPBE. These are too few for a pass.", "A lower arrangement may exist. A fragment that is no step's reactant has seldom had such a start.", "Of 161 random states and tops on covered faces, a search twice as long from another seed found one lower by over 0.1 eV for 29 (18%), by 1.12 eV at most, and only a higher one for 25. It found one for 1 of the 2 that had none.", "In 14 random cases with no spin in the narrower cells, VASP's r²SCAN+rVV10 gave the saddles' heights over their two ends within 0.008 eV of this program's on average (1.0% of their mean size), and 0.04 eV at worst."], "search": "The learned potential PET-MAD relaxed 72 starts, and then 32 changes to the lowest. Some were set aside, as it bonded to a spectator (10 starts); two spectators came within bonding distance (1 start); it broke up (1 start); one of the slab's atoms left its site (1 start). Another learned potential relaxed the lowest again. DFT relaxed 4 of the proposed structures.", "reaction": "8 CH4(g) → cyclo[C(CCH)CCHCHCHCH]* + 13.5 H2(g)", "its_energy_eV": {"covered": {"rev-vdW-DF2": 8.07, "r²SCAN+rVV10": 9.16, "optB88-vdW": 8.11, "RPBE": 10.57, "range": "2.50 eV, 28% of their mean size (1.09 eV without RPBE)", "signs": "agree"}, "clean": {"rev-vdW-DF2": 6.23, "r²SCAN+rVV10": 7.16, "optB88-vdW": 6.45, "RPBE": 9.04}}, "rise_from_the_clean_face_eV": {"rev-vdW-DF2": 1.84, "r²SCAN+rVV10": 2.0, "optB88-vdW": 1.66, "RPBE": 1.53, "range": "0.47 eV, 27% of their mean size (0.34 eV without RPBE)", "signs": "agree"}, "in_rev-vdW-DF2": {"bonded": "C to 3 Mo (×2); C to 1 Mo (×2)", "bonded_on_the_clean_face": "C to 3 Mo (×3); C to 1 Mo (×5)", "bonds_to_the_slab_Å": {"C1–Mo(s)": [2.17, 2.31, 2.32], "C3–Mo(s)": [2.12, 2.32, 2.33], "C4–Mo(s)": [2.65], "C5–Mo(s)": [2.31]}, "own_bonds_Å": {"C1–C3": 1.4, "C3–C4": 1.47, "C4–C5": 1.44, "C5–C6": 1.41, "C6–C8": 1.4, "C8–C10": 1.39, "C4–C12": 1.4, "C10–C12": 1.39}, "bader_charge_e": -1.21, "bader_charges_e": {"C1": -0.52, "C3": -0.56, "C4": 0.01, "C5": -0.45, "C6": 0.02, "C8": 0.0, "C10": 0.0, "C12": -0.0}, "work_function_eV": {"the_layer_alone": 5.94, "with_it": 5.22}, "wavenumbers_cm-1": "48 117 121 156 201 252 309 355 407 448 511 525 611 650 696 729 797 801 843 929 947 970 1039 1072 1082 1150 1160 1251 1283 1358 1403 1422 1535 1546 2984 3079 3090 3104 3153", "to_the_nearest_spectators_Å": ["H7–O(l) 2.23", "H7–O(l) 2.28", "C1–O(l) 2.81"], "structure_Å": "C1 0.00 0.00 1.45; H2 -0.41 0.29 2.43; C3 1.14 -0.81 1.37; C4 2.01 -1.40 2.39; C5 3.07 -2.20 1.85; C6 3.94 -2.77 2.80; H7 4.77 -3.41 2.52; C8 3.77 -2.56 4.17; H9 4.46 -3.03 4.87; C10 2.73 -1.77 4.66; H11 2.61 -1.60 5.73; C12 1.84 -1.18 3.76; H13 1.02 -0.55 4.11; Mo(s) -0.45 -1.65 -0.10; Mo(s) -1.29 0.92 -0.02; Mo(s) 1.41 0.98 -0.10; Mo(s) 2.28 -1.60 -0.24; O(l) 4.39 -5.06 1.07; O(l) 6.24 -2.44 1.07; O(l) -2.79 0.08 1.10"}, "run_times": ["a search for a fragment's layers with the learned potential PET-MAD (89 atoms): 1,288 s on 16 vCPUs (AMD EPYC).", "anneals by molecular dynamics, and relaxations with a learned potential, and not DFT (76 atoms): 125 s on one shared H100.", "relaxations with a learned potential, and not DFT, 2 runs (76 to 89 atoms): 2 s each on one shared H100.", "rev-vdW-DF2 relaxation of a slab in our DFT code, 9 runs (76 to 89 atoms): 40 to 410 s each on 16 vCPUs (AMD EPYC, Intel Xeon).", "rev-vdW-DF2 single point on a slab in our DFT code, with a search for lower electronic states, 4 runs (76 to 89 atoms): 20 to 382 s each on 16 vCPUs (AMD EPYC).", "a search for a fragment's poses with the learned potential PET-MAD (77 atoms): 180 s on 16 vCPUs (AMD EPYC).", "a search for a fragment's poses among spectators with the learned potential PET-MAD (89 atoms): 475 s on 16 vCPUs (AMD EPYC).", "r²SCAN+rVV10 single point on a slab in our DFT code, with a search for lower electronic states, 2 runs (76 to 89 atoms): 150 to 281 s each on 16 vCPUs (AMD EPYC).", "optB88-vdW single point on a slab in our DFT code, with a search for lower electronic states, 2 runs (76 to 89 atoms): 68 to 97 s each on 16 vCPUs (AMD EPYC, Intel Xeon).", "RPBE single point on a slab in our DFT code, with a search for lower electronic states, 2 runs (76 to 89 atoms): 35 to 124 s each on 16 vCPUs (AMD EPYC, Intel Xeon).", "rev-vdW-DF2 force constants of an adsorbate by finite differences in our DFT code, 3 runs (89 atoms): 516 to 1,570 s each on 16 vCPUs (AMD EPYC, Intel Xeon)."]}